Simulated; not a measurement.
{"subject": "γ-InSe with Cl on 6.25% of the Se sites (1.1×10²¹ cm⁻³)", "series": ["Dopants on 6.25% of the Se sites of γ-InSe (1.1×10²¹ cm⁻³)", "Cl on Se in γ-InSe"], "host": {"name": "γ-InSe", "space_group": "R3m", "conventional_vectors_ang": {"a": [4.019, 0.0, 0.0], "b": [-2.01, 3.481, 0.0], "c": [0.0, 0.0, 25.252]}, "about": "Its lattice was relaxed beforehand in our DFT code, with r²SCAN+rVV10. It's the bulk layered crystal, and not a monolayer. Where the cell has several layers, only one holds a dopant.", "conduction_edge_at": "Z", "valence_edge_at": "Z"}, "cell": {"about": "One neutral dopant in a periodic cell with the undoped lattice, so the dopants form an ordered array, all of them substitutional, with no pairs, clusters or compensating defects. It doesn't show whether so much can be dissolved, or how much of it would be active in a real sample. In particular, one neutral dopant can't form a negative DX centre by taking another's electron.", "formula": "In16Se15Cl", "nearest_dopants_apart_ang": 8.0, "vectors_ang": [[-8.038, 0.0, 0.0], [-4.019, -6.961, 0.0], [0.0, -4.641, 16.835]]}, "structure": {"method": "r²SCAN+rVV10 in VASP 6.6.1 (our patched build), on a k-mesh of 4×4×4, shifted off Γ, with our own optimiser. PBEsol first relaxed 12 starts with no symmetry in a cell of 64 atoms: the dopant on each of the 2 distinct sites, and on the best one or two, with its neighbours moved out or in, with a bond broken in either of two ways, and shaken. r²SCAN+rVV10 then relaxed the lowest few there, each with the symmetry that it nearly had, and the best once more with no symmetry and a bond stretched. The lowest, and up to three others that might be lower at this concentration, were then relaxed in this cell. A form with less symmetry is taken only if it's lower by about 0.03 eV. In r²SCAN+rVV10, a dopant whose valence differs from the replaced atom's began with a moment, and unless one is given lost it, or was lower without it. A hybrid's own relaxation, which wasn't run, might trap a carrier that this leaves free.", "site": "Se 3a, beside 3 In (in its layer's upper half, along z)", "point_group": "3m", "keeps_the_site's_symmetry": true, "dopant's_move_ang": 0.03, "bonds_ang": ["In 2.735", "In 2.735", "In 2.735"], "the_replaced_atom's_bonds_ang": ["In 2.645", "In 2.645", "In 2.645"], "atoms_near_the_dopant_ang": ["Cl 0.000 0.000 0.000", "In 2.098 1.211 -1.271", "In 0.000 -2.422 -1.271", "In -2.098 1.211 -1.271", "Se 2.003 1.156 3.122", "Se 0.000 -2.312 3.122", "Se -2.003 1.156 3.122"]}, "lattice_strain": {"method": "r²SCAN+rVV10 in VASP 6.6.1 (our patched build): the doped cell's stress, less the undoped cell's and corrected for the plane waves' cutoff and the forces left on its atoms, over the host's stiffness. This is the strain that would free the cell, to first order, averaged over the dopant's orientations. It includes the free carriers' own effect. The bands below are at the undoped lattice, and the gap's further change is the undoped host's under this strain, in r²SCAN+rVV10.", "known_error": "Against measured lattices, for 17 dopants in Si, Ge, diamond, GaAs, GaSb and two oxides, the median error in the strain over the dopants' density was 0.25 Å³, or 9%, with every sign right, which passed our check. In those oxides, Nb's in SrTiO₃ was 1% too large, and Sn's in In₂O₃ 37% too small. It has no layered host. ", "mean_linear_strain_percent": 0.038, "by_axis_percent": {"across c": 0.049, "along c": 0.018}, "linear_strain_over_the_dopants'_density_ang3": 0.36, "gap's_further_change_eV": -0.006}, "bands": {"method": "Each method is a self-consistent run in VASP 6.6.1 (our patched build) on the structure above, with a Gaussian smearing of 0.08 eV and no spin–orbit coupling. Our own script unfolds its orbitals by projecting them on the host's Bloch states. A doped cell's band edge is where most of the weight of the host's edge state has gone, so the dopant's own states may lie in the gap beyond it. Where the dopant splits degenerate states, an edge or valley is the mean of those that fold onto one k-point of the cell. Changes are from the same cell with no dopant, and an edge's own shift is against the mean potential at the cores of the host's atoms beyond the dopant's neighbours. A share on an atom is that of the weight within all the atoms' spheres. Carriers count as free where over half of their orbital (or 35%, if that gives a whole number of them) lies on the host's few states nearest the edge, or nearly all on its nearest dozen, and the edge itself holds some. Two filled orbitals that share one such state evenly count as one. The plane waves reach 330 eV, with the PAW files Cl_GW, In_d_GW and Se_GW. The undoped host's Fermi surface for that many carriers comes from fine k-meshes of its primitive cell, in the same method, at 0 K, and gives the rigid bands' values. The unfolded band's shift and slope at 4 pairs of k-points then give the values with the dopant, and those with the same carriers in a uniform background in its place. Those points lie away from the array's Bragg planes, on HSE06's surface for the nearest of 0.5, 1, 2 or 3 carriers in the cell. An ordered array also slows an orbital just by mixing in the host's states that it folds nearby, as a random alloy wouldn't. So the slope is divided by that which the same mixture of up to 14 of the nearest would have in the rigid bands. The Fermi level and the edges keep the array's repulsion between those states, except among nearly level ones, whose mean is taken. The optical mass is ne²/ε₀ωp², with ωp unscreened, so a measured plasma edge lies lower by about √ε∞. It has no enhancement by phonons. None of these functionals has the carriers' dynamical screening, which narrows a real doped crystal's gap, and only the hybrid has part of their exchange. The absorption edge is the lowest vertical transition that the carriers don't block, whether or not it's allowed, with no excitons or band tails. The band that holds no carriers is taken to shift as its edge does. Levels are from the doped cell's valence edge, and their ranges are over the k-points that were run. The dopant's own are the states with over a quarter of their weight on it, within the energies that were looked at. For these levels, an edge that isn't well defined is taken as the undoped cell's, aligned by the potential at the cores, or, in a cell with no free carriers or partly filled band, as its lowest empty level, if that is higher.", "known_error": "The masses missed our check against measured plasma energies: for 10 pairs of host and dopant, HSE06's median error was 32%, and the meta-GGAs' 19 to 34%. In HSE06, Mo in In₂O₃ got no mass, and counts as a miss. P in Ge was within 1%, Sn in In₂O₃ about 10% too light, C in GaAs 45% too heavy, and Nb in SrTiO₃ 65% too light. Two labs' masses for Al in ZnO themselves differ by a factor of 1.8. The rise of the absorption edge, or of the Fermi level over the valence edge, missed our check: for 10 donors in oxides and GaN, HSE06's was always above the measured one, by a median of 0.24 eV, or 82%, and the meta-GGAs' by 0.23 to 0.29 eV. It had the right order in 39 of the 41 pairs of one lab's samples that differ by over 0.05 eV. The gap's narrowing by carriers missed our check: for Si in β-Ga₂O₃ and Zn in GaAs, HSE06 gave only about 12% of that inferred from measurements, and the meta-GGAs about 5%. Which of a dopant's carriers are bound, and its own levels, weren't checked against measurements, and one dopant in a cell can't be a mixture of charge states. Mo on 6.25% of In₂O₃'s In sites has no free electrons here in HSE06, though measured Mo-doped films have 2 to 5×10²⁰ cm⁻³. In our tests on F in ZnO and Al in Si, a cutoff of 620 eV with finer grids moved the meta-GGAs' change of gap, Fermi level and mass by at most 1%. For Al in 54 atoms of Si, a finer k-mesh moved HSE06's by 3%, 1% and under 1%. The array's shape matters. For 147 dopants in two shapes of cell, scaled to one concentration, r²SCAN's change of gap differed by a median of 0.012 eV (28% of it), and for one in ten by over 0.04 eV, or more than its own size. Between two shapes of cell, for 120 donors and acceptors in r²SCAN, the dopant's effect on the Fermi level differed by a median of 0.006 eV (2% of its depth), and for one in ten by over 0.04 eV (9%). Its effect on the mass differed by under 4% of the mass for nine in ten.", "HSE06, a screened hybrid": {"k_mesh": "3×3×3, through Γ", "spin": "It was started with a moment, and the array's moments are all parallel. An edge's level is the two spins' mean.", "outcome": "Each dopant gives 1 free electron to the host's conduction band, or 1.1×10²¹ cm⁻³.", "moment_bohr_magnetons": {"in_the_dopant's_sphere": 0.07, "in_its_neighbours'": 0.17}, "undoped_gap_eV": 1.119, "conduction_edge": {"note": "It isn't well defined, since the dopant spreads its weight over levels that lie well apart.", "split_in_the_majority_spin_between": [{"shift_eV": -0.539, "weight_percent": 38}, {"shift_eV": 0.068, "weight_percent": 58}]}, "valence_edge": {"shift_eV": -0.137, "weight_kept_percent": 93, "on_the_dopant_percent": 2.6, "minority_spin_over_majority_eV": 0.024}, "free_electrons": {"undoped_in_a_uniform_background": {"gap_change_eV": -0.038, "fermi_level_above_the_conduction_edge_eV": 0.896, "absorption_edge's_rise_eV": 0.985, "optical_mass_in_electron_masses": 0.379, "unscreened_plasma_energy_eV": 1.96}, "undoped_with_rigid_bands": {"fermi_level_above_the_conduction_edge_eV": 0.893, "absorption_edge's_rise_eV": 1.021, "optical_mass_in_electron_masses": 0.387, "optical_mass_by_axis": {"across c": 0.378, "along c": 0.405}, "unscreened_plasma_energy_eV": 1.95, "states_at_the_fermi_level_per_eV_cm3": 7.6e+21}}, "notes": ["We couldn't follow the unfolded band at the sampled k-points, where the dopant mixes strongly with it or another band crosses it, so it's given no Fermi level or mass."]}, "r²SCAN, a meta-GGA": {"k_mesh": "6×6×6, shifted off Γ", "spin": "It was started with a moment, and lost it.", "outcome": "Each dopant gives 1 free electron to the host's conduction band, or 1.1×10²¹ cm⁻³.", "undoped_gap_eV": 0.81, "gap_change_eV": -0.119, "conduction_edge": {"shift_eV": -0.249, "weight_kept_percent": 68, "on_the_dopant_percent": 8.0, "split_between": [{"shift_eV": -0.25, "weight_percent": 68}, {"shift_eV": 0.202, "weight_percent": 29}]}, "valence_edge": {"shift_eV": -0.13, "weight_kept_percent": 94, "on_the_dopant_percent": 2.9}, "free_electrons": {"with_the_dopant": {"optical_mass_in_electron_masses": 0.423, "unscreened_plasma_energy_eV": 1.86}, "undoped_in_a_uniform_background": {"gap_change_eV": -0.01, "fermi_level_above_the_conduction_edge_eV": 0.853, "absorption_edge's_rise_eV": 0.969, "optical_mass_in_electron_masses": 0.4, "unscreened_plasma_energy_eV": 1.91}, "undoped_with_rigid_bands": {"fermi_level_above_the_conduction_edge_eV": 0.857, "absorption_edge's_rise_eV": 0.984, "optical_mass_in_electron_masses": 0.401, "optical_mass_by_axis": {"across c": 0.404, "along c": 0.397}, "unscreened_plasma_energy_eV": 1.91, "states_at_the_fermi_level_per_eV_cm3": 7.6e+21}, "rigid_bands'_change_with_spin_orbit_coupling": {"fermi_level's_depth_eV": -0.006, "optical_mass_percent": 1}}, "band_at_the_fermi_surface": {"slope_over_the_undoped_band's": 0.95, "at_each_pair_of_k_points": [0.8, 0.99, 0.98], "with_only_the_seven_nearest_put_down_to_the_array": 0.95, "with_the_array's_own_slowing": 0.99, "weight_kept_percent": 84, "on_the_dopant_percent": 2.8, "mostly_in_its_shell": "p", "on_the_replaced_atom_when_undoped_percent": 2.0}, "notes": ["At some of the sampled k-points the unfolded band isn't well defined, and the values rest on the others.", "It's given no Fermi level with the dopant, since the sampled k-points put it 1.07 eV into the band, but the cell's own k-mesh 0.76 eV.", "It may also have a state with a moment, as another method does. Their energies weren't compared."]}, "TASK, a meta-GGA made for band gaps": {"k_mesh": "6×6×6, shifted off Γ", "spin": "It was started with a moment, and the array's moments are all parallel. An edge's level is the two spins' mean.", "outcome": "The dopant mixes so strongly with the host's conduction band that its electrons are neither clearly free nor clearly bound, so they are given no number, Fermi level or mass.", "moment_bohr_magnetons": {"cell": 0.91, "in_the_dopant's_sphere": 0.08, "in_its_neighbours'": 0.16}, "undoped_gap_eV": 1.485, "conduction_edge": {"note": "It isn't well defined, since the dopant spreads its weight over levels that lie well apart.", "split_in_the_majority_spin_between": [{"shift_eV": -0.63, "weight_percent": 27}, {"shift_eV": 0.024, "weight_percent": 69}]}, "valence_edge": {"shift_eV": -0.125, "weight_kept_percent": 94, "on_the_dopant_percent": 2.3, "minority_spin_over_majority_eV": 0.029}, "gap_between_the_cell's_filled_and_empty_bands_at_the_k_points_run_eV": -0.315, "impurity_bands_in_the_gap": [{"spin": "majority", "mean_eV": 1.55, "range_eV": [0.98, 1.82], "filled_percent": 94, "on_the_dopant_percent": 19, "on_its_neighbours_percent": 45, "can_hold_electrons": 1}], "energies_looked_at_eV": [-1.1, 4.1], "notes": ["The cell's own gap is negative, as its filled and empty bands overlap."]}, "LAK, a meta-GGA made for gaps and bonding": {"k_mesh": "6×6×6, shifted off Γ", "spin": "It was started with a moment, and the array's moments are all parallel. An edge's level is the two spins' mean.", "outcome": "Each dopant gives 1 free electron to the host's conduction band, or 1.1×10²¹ cm⁻³.", "moment_bohr_magnetons": {"in_the_dopant's_sphere": 0.07, "in_its_neighbours'": 0.16}, "undoped_gap_eV": 1.149, "conduction_edge": {"note": "It isn't well defined, since the dopant spreads its weight over levels that lie well apart.", "split_in_the_majority_spin_between": [{"shift_eV": -0.511, "weight_percent": 31}, {"shift_eV": 0.037, "weight_percent": 65}]}, "valence_edge": {"shift_eV": -0.125, "weight_kept_percent": 94, "on_the_dopant_percent": 2.5, "minority_spin_over_majority_eV": 0.02}, "free_electrons": {"undoped_in_a_uniform_background": {"gap_change_eV": -0.001, "fermi_level_above_the_conduction_edge_eV": 0.731, "absorption_edge's_rise_eV": 0.843, "optical_mass_in_electron_masses": 0.413, "unscreened_plasma_energy_eV": 1.88}, "undoped_with_rigid_bands": {"fermi_level_above_the_conduction_edge_eV": 0.731, "absorption_edge's_rise_eV": 0.843, "optical_mass_in_electron_masses": 0.414, "optical_mass_by_axis": {"across c": 0.415, "along c": 0.41}, "unscreened_plasma_energy_eV": 1.88, "states_at_the_fermi_level_per_eV_cm3": 8e+21}}, "notes": ["We couldn't follow the unfolded band at the sampled k-points, where the dopant mixes strongly with it or another band crosses it, so it's given no Fermi level or mass."]}}, "run_times": ["PBEsol relaxation of a doped cell in VASP, 12 runs (64 atoms): 339 to 610 s each on 8 vCPUs (AMD EPYC, Intel Xeon).", "r²SCAN+rVV10 relaxation of a doped cell in VASP, 5 runs (32 to 64 atoms): 402 to 3,745 s each on 32 vCPUs (AMD EPYC, Intel Xeon).", "r²SCAN+rVV10 relaxation of a doped cell in VASP (32 atoms): 1,332 s on 16 vCPUs (Intel Xeon).", "r²SCAN bands of the doped cell in VASP, 2 runs (32 atoms): 583 to 1,504 s each on 32 vCPUs (AMD EPYC).", "r²SCAN+rVV10 stress of the doped cell in VASP (32 atoms): 1,602 s on 32 vCPUs (AMD EPYC).", "r²SCAN+rVV10 stress of the undoped cell in VASP (32 atoms): 882 s on 32 vCPUs (AMD EPYC).", "r²SCAN bands of the undoped cell in VASP (32 atoms): 803 s on 32 vCPUs (AMD EPYC).", "r²SCAN bands of the undoped cell with carriers in a uniform background in VASP (32 atoms): 889 s on 32 vCPUs (Intel Xeon).", "TASK bands of the doped cell in VASP (32 atoms): 1,489 s on 32 vCPUs (AMD EPYC).", "TASK bands of the undoped cell in VASP (32 atoms): 934 s on 32 vCPUs (AMD EPYC).", "TASK bands of the undoped cell with carriers in a uniform background in VASP (32 atoms): 714 s on 32 vCPUs (Intel Xeon).", "LAK bands of the doped cell in VASP (32 atoms): 1,299 s on 32 vCPUs (AMD EPYC).", "LAK bands of the undoped cell in VASP (32 atoms): 728 s on 32 vCPUs (Intel Xeon).", "LAK bands of the undoped cell with carriers in a uniform background in VASP (32 atoms): 780 s on 32 vCPUs (AMD EPYC).", "HSE06 bands of the doped cell in VASP (32 atoms): 15,523 s on 32 vCPUs (Intel Xeon).", "HSE06 bands of the undoped cell in VASP (32 atoms): 4,835 s on 32 vCPUs (AMD EPYC).", "HSE06 bands of the undoped cell with carriers in a uniform background in VASP (32 atoms): 7,649 s on 32 vCPUs (AMD EPYC)."]}